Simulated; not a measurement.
{"formula": "MgAlCrO4", "space_group": "Imma", "property": "magnetic ground state among collinear orders", "method": {"name": "r²SCAN+U (U = 1 eV on Cr)", "program": "dft", "known_error": "On oxides and halides with a U in our tests, it told rightly whether a magnet has a net moment or is an antiferromagnet in 158 of 184, missed measured ordered moments by 0.3 μB on average, and gave an order to 10 of 11 that really have none. Its competing phases and elements may have used one too. Put on one zero, their energies agreed within 0.13 meV per atom in nine of ten, but about one magnetic run in fifty ended in another state."}, "notes": ["The moments are spins alone, and a site's is that within a sphere whose radius is about 0.4 of its atom's shortest bond.", "In our tests on oxides, the gap in r²SCAN with a U missed measured ones by 0.5 eV on average, and was about as often too wide as too narrow."], "caution": "Some of these results are doubtful; see the notes after them.", "values": {"magnetic_order": "antiferromagnetic", "kind_of_order_is_decided_in_this_method": true, "net_moment_μB_per_formula_unit": 0.0, "site_moments_μB": {"Cr": [2.44, -2.44]}, "list_of_orders": [{"order": "the ground state's order (spins opposed in all of the Cr–Cr pairs at 2.93 Å, none at 5.02 Å and none at 5.76 Å)", "energy_meV_per_magnetic_atom": -12.4}, {"order": "spins opposed in all of the Cr–Cr pairs at 2.93 Å, half at 5.02 Å and all at 5.76 Å", "energy_meV_per_magnetic_atom": -12.1}, {"order": "spins opposed in all of the Cr–Cr pairs at 2.93 Å, all at 5.02 Å and none at 5.76 Å", "energy_meV_per_magnetic_atom": -11.1}, {"order": "spins opposed in half of the Cr–Cr pairs at 2.93 Å, half at 5.02 Å and all at 5.76 Å", "energy_meV_per_magnetic_atom": -7.2}, {"order": "parallel spins", "energy_meV_per_magnetic_atom": 0}]}, "structure": {"cell": {"a": 5.765, "b": 5.825, "c": 8.265}, "sites": [["Mg", "4e", 0, 0.25, 0.6254], ["Al", "4c", 0.25, 0.25, 0.25], ["Cr", "4a", 0, 0, 0], ["O", "8h", 0, 0.0296, 0.2412], ["O", "8i", 0.2331, 0.25, 0.0198]], "relaxed_in": "r²SCAN+U (U = 1 eV on Cr)", "starting_structure": "a calculated one, made by putting other elements into a structure from the Materials Project or the Crystallography Open Database and relaxing it with the learned potential PET-OMat"}, "ground_state": {"method": "r²SCAN+U", "program": "dft", "energy_above_hull_meV_per_atom": 2}, "notes_on_the_results": {"notes": ["By their coarse meshes of k-points, the list's energies can be several meV off.", "Spins are opposed in all of the Cr–Cr pairs at 2.91 Å. The spins form alternating (010) layers, 2.9 Å apart.", "This is the lowest state found from nine collinear starts. The list's distances and energies, per Cr, are from rougher runs with fewer k-points, on the structure relaxed from parallel spins. With the two compared states relaxed and with the full k-points, this state lies 15.5 meV per Cr below parallel spins. The list leaves out further states, from −7.0 up."]}}